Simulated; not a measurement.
{"formula": "Sc4Pd3Cu", "space_group": "P4/mmm", "property": "surface energy and work function", "of": {"face": "(0 0 1)", "terminations": ["Cu, with Sc at 1.59 Å beneath it as cut", "Sc, with Pd at 1.68 Å, Sc at 3.29 Å, Pd at 4.93 Å, Sc at 6.57 Å and Pd at 8.18 Å beneath it as cut"]}, "method": {"name": "r²SCAN on a slab", "program": "dft", "known_error": "In our r²SCAN tests, work functions were 0.2 eV too low on average and up to 0.7 (37 faces of 16 crystals), and five elements' mean surface energies within 21% of measurement; compounds' are untested."}, "notes": ["The surface stress is rough: in our test on one face of a metal, it went from 0.8 to 1.9 N/m with the mesh and the thickness.", "The cut breaks 36.9 Sc–Cu (2.82 Å), 9.2 Pd–Cu (3.27 Å) and 9.2 Sc–Sc (3.17 Å) bonds per nm², for the two new faces together.", "The slab's two sides differ, so its energy and stress are their means, and any pair of numbers is in the order of the terminations.", "The slab is bare and stoichiometric. A learned potential (PET-OMat) chose its cut and starting positions, from which r²SCAN relaxed it, with its middle held. A reconstruction may have been missed, and no other thickness was tried."], "values": {"mean_surface_energy_J_per_m2": 1.73, "work_function_eV": [4.34, 3.71], "mean_tensile_surface_stress_averaged_over_directions_N_per_m": 1.0, "outer_atoms_move_out_from_slab_middle_A": [{"Cu": -0.11}, {"Sc": -0.06}]}, "structure": {"cell": {"a": 3.291, "c": 13.032}, "sites": [["Sc", "2g", 0, 0, 0.126], ["Sc", "2g", 0, 0, 0.3782], ["Pd", "1c", 0.5, 0.5, 0], ["Pd", "2h", 0.5, 0.5, 0.2494], ["Cu", "1d", 0.5, 0.5, 0.5]], "relaxed_in": "r²SCAN", "starting_structure": "a calculated one from the Alexandria database", "slab": {"atoms": 8, "thickness_A": 13.0, "surface_cell": {"a": 3.29, "b": 3.29, "gamma": 90.0}}}, "ground_state": {"method": "r²SCAN", "program": "dft", "energy_above_hull_meV_per_atom": 0, "magnetic_order": "none"}, "notes_on_the_results": {"notes": ["Another cut of this face gives 1.65 J/m², as the mean of its two sides."]}, "run_times": {"this_property": ["The learned potential PET-OMat, first guess at the structure, which DFT may not use (8 atoms): 10 s on 4 vCPUs (AMD EPYC).", "The learned potential PET-OMat, screening and relaxations of candidate slabs, 4 runs (at most 112 atoms): from 35 s (1 face) to 3.5 min (15 faces) on 16 vCPUs (AMD EPYC), summing to 5.6 min.", "r²SCAN relaxation in a fixed cell (40 atoms, 24 k-points, cell with vacuum, 4 steps): 2.4 min on 4 vCPUs (Intel Xeon Platinum 8488C).", "r²SCAN single point, 2 runs: 48 s (8 atoms, 1,680 k-points) and 6.1 min (40 atoms, 60 k-points, cell with vacuum) on 4 vCPUs.", "r²SCAN relaxation in a fixed cell, 2 runs (8 atoms, 121 k-points, cell with vacuum): 33 s (4 steps) and 44 s (6 steps) on 4 vCPUs (Intel Xeon).", "r²SCAN relaxation in a fixed cell, 3 runs (32 atoms, 33 k-points, cell with vacuum, 4 steps): 44 to 68 s each on 16 vCPUs (Intel Xeon), summing to 2.6 min.", "r²SCAN single point, 4 runs (8 atoms): from 35 s (1,445 k-points) to 73 s (1,700 k-points) on 4 vCPUs (Intel Xeon), summing to 3.3 min.", "r²SCAN single point, 3 runs (32 atoms, 85 k-points, cell with vacuum): 92 s to 3.0 min each on 16 vCPUs (Intel Xeon), summing to 6.1 min.", "Together these used 4.7 vCPU-hours.", "These runs were for 6 cuts of its faces together."]}}